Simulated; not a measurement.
{"material": "amorphous SiO₂/largely crystalline HfO₂ with an oxide layer of 75% Mg and 25% Li", "family": "dipole layers between amorphous silica and largely crystalline hafnia", "design": {"dopant": "Mg", "codopant": "Li", "share": 25}, "added_cations_1e14_per_cm2": {"Li": 1.81, "Mg": 5.44}, "method": "Learned potentials made this structure. NEP89 quenched the two films, and PET-MAD relaxed them, and then, with every mass set to 25 u, melted the middle of the stack at 5000 K, held it at 3200 K for 4.5 ps, cooled it to 1400 K in 9 ps and then to 100 K, and relaxed it. r²SCAN at 500 eV (PAW, Γ point, dipole correction) then relaxed it for up to 12 steps, towards 0.12 eV/Å. Atoms tagged 0 stayed where the potentials put them, and those tagged 2 moved as one body. The undoped stacks' and crystalline oxides' values were calculated beforehand in the DFT code, with the same PAW files. A threshold shift is the vacuum step of a blank, which is the same stack with a layer of HfO₂, less this stack's.", "check_against_measurements": "This method missed its check: for six elements, differences between mean shifts were 0.32 V off, where 0.25 was allowed and predicting no change gives 0.44. That supports a large change's direction, and not its size. The other quantities are unchecked. No measured shift was compared for Li.", "limits": "There is no silicon channel, gate metal or fixed charge, and the layer was put at the interface by hand. The potentials have no explicit long-range electrostatics. PET-MAD's energies favour large dipoles more than r²SCAN's do, so it probably exaggerates differences between layers. The slab's free faces can set its gap. The melt's height is fixed by an assumed volume for each oxide, which the added thickness mostly repeats.", "note": "This is one small glass. Its step scatters from glass to glass by 0.6 to 1.2 V, depending on the layer, so only the mean of many is a prediction. A state's shares are as the DFT code divides it among the atoms, and another division would give other shares.", "zero_of_the_shifts": "The blank only adds HfO₂ to HfO₂, which should shift nothing, yet its vacuum step lies 0.26 ± 0.05 V from that of the stack with no layer, for an unknown cause. So the zero of these shifts is unsure by about that much, and those from the blank were mostly more negative than the measured ones.", "threshold_shift_of_all_cells_V": {"mean": -0.521, "standard_error": 0.086, "cells": 126, "mean_from_the_stack_with_no_layer": -0.262}, "r2SCAN": {"vacuum_step_hafnia_less_silica_eV": -0.825, "slab_gap_eV": 4.0, "highest_filled_state_shares": {"Si": 0.0, "O": 0.95, "Hf": 0.04, "Li": 0.0, "Mg": 0.01}, "lowest_empty_state_shares": {"Si": 0.0, "O": 0.4, "Hf": 0.59, "Li": 0.0, "Mg": 0.01}, "threshold_shift_V": -1.257, "largest_force_left_eV_per_angstrom": 0.112, "dopants": {"Li": {"effective_coordination_number": 3.06, "oxygen_bond_angstrom": 1.88, "share_of_its_oxygens_on_Si": 1.0, "share_of_its_oxygens_on_Hf": 0.17}, "Mg": {"effective_coordination_number": 4.25, "oxygen_bond_angstrom": 2.024, "share_of_its_oxygens_on_Si": 0.44, "share_of_its_oxygens_on_Hf": 0.84}}, "Si_O_Si_bridges": 39, "oxygens_on_one_Si": 18, "O_O_bonds": 0}, "structure_from_the_learned_potentials": {"cell_angstrom": [10.5, 10.5, 28.0], "elements": "Si Si Si O O Si O Si O O O O O Si O Si O Si O O O Si O O Si O O O O O Si Si Si O Si Si O Si O O O O Si O Si O O O O O Si Si O O O Si Si O O O Si O O Si O O O O O O O O Hf O O O Hf O O O O O O O O O O O Hf Hf O O O O Hf O Hf Hf Hf Hf Hf O O O O Hf O Hf O Hf Hf O O O O Hf O O Hf O Hf Hf Hf O O Hf Hf O Hf Hf O O O O Hf O O O O O O O O O O Li O Mg Mg O O O Mg O O Li Mg Mg Mg", "tags": "100000100111101010100010000011111100110000011010001111111110111101101000122212212212222111111221112121211212122211211122211221112212212111221221111111111111111", "positions_angstrom": [[6.968, 4.166, 13.64], [4.351, 6.326, 8.869], [2.448, 8.462, 8.02], [2.838, 4.144, 6.18], [7.627, 9.33, 5.322], [5.653, 1.527, 7.77], [5.173, 0.74, 9.059], [7.677, 0.293, 6.017], [6.146, 0.677, 6.45], [2.219, 7.207, 11.924], [6.86, 7.635, 12.039], [4.275, 6.414, 10.502], [7.136, 7.11, 14.646], [7.079, 5.138, 6.122], [8.635, 10.46, 11.841], [1.261, 4.443, 6.43], [2.357, 4.934, 10.309], [0.442, 7.311, 6.371], [4.479, 9.273, 10.728], [1.574, 8.473, 6.637], [0.241, 3.421, 5.629], [9.214, 2.897, 5.945], [9.102, 6.337, 12.432], [8.537, 1.519, 5.286], [8.112, 7.9, 5.952], [5.745, 7.101, 8.711], [7.882, 7.853, 7.573], [10.353, 6.924, 7.822], [0.107, 3.6, 10.415], [0.654, 0.152, 11.208], [0.043, 7.619, 9.298], [9.686, 10.349, 10.629], [7.708, 6.278, 11.667], [0.16, 6.216, 10.132], [7.291, 6.694, 8.562], [4.309, 4.074, 6.859], [7.334, 9.597, 13.835], [4.16, 1.546, 15.71], [3.362, 9.729, 8.368], [4.557, 2.524, 7.171], [8.149, 4.062, 5.561], [8.451, 0.153, 7.435], [8.473, 1.536, 8.303], [9.619, 8.776, 10.003], [3.991, 10.388, 9.74], [7.405, 5.312, 7.714], [1.471, 8.353, 9.296], [3.285, 7.091, 7.934], [7.002, 2.208, 8.373], [9.685, 7.836, 5.518], [6.587, 8.161, 13.596], [0.405, 3.379, 12.003], [7.868, 6.426, 10.04], [7.222, 2.596, 13.622], [0.983, 4.796, 12.618], [8.892, 10.041, 13.386], [2.05, 0.77, 11.822], [9.214, 1.026, 9.635], [9.98, 8.853, 13.3], [4.376, 4.826, 8.293], [3.052, 5.867, 11.475], [9.741, 2.81, 12.879], [1.725, 2.363, 12.284], [0.89, 4.783, 9.634], [0.984, 4.418, 8.05], [2.99, 0.926, 10.496], [2.66, 10.302, 12.942], [9.368, 2.627, 7.543], [3.665, 0.142, 16.481], [7.318, 6.586, 5.388], [1.026, 5.926, 5.792], [5.529, 4.662, 5.933], [0.555, 9.846, 18.461], [3.688, 6.277, 20.892], [6.176, 1.03, 22.651], [3.688, 9.776, 20.893], [8.375, 2.073, 18.11], [6.218, 6.277, 20.694], [0.971, 6.273, 20.715], [4.613, 4.587, 19.058], [6.175, 4.528, 22.648], [3.376, 1.023, 22.711], [4.697, 1.004, 19.095], [8.615, 8.024, 22.714], [0.93, 4.523, 22.671], [6.175, 8.033, 22.644], [8.945, 2.77, 20.899], [9.853, 0.906, 19.074], [3.666, 9.884, 18.345], [4.445, 6.354, 14.842], [7.516, 2.492, 16.246], [9.964, 4.585, 19.009], [7.52, 0.405, 17.944], [6.217, 9.784, 20.69], [2.227, 6.274, 22.294], [9.879, 2.595, 16.908], [1.374, 7.485, 16.323], [8.919, 6.297, 18.503], [10.063, 1.021, 21.194], [9.221, 2.781, 14.858], [7.468, 9.775, 22.279], [2.152, 0.555, 18.649], [0.972, 9.775, 20.713], [7.35, 7.623, 18.493], [2.9, 5.272, 15.371], [2.227, 2.772, 22.294], [9.741, 6.135, 16.761], [10.06, 4.521, 21.197], [0.448, 6.779, 14.63], [7.468, 6.274, 22.281], [2.227, 9.774, 22.295], [8.944, 9.772, 20.897], [9.934, 8.095, 19.111], [4.763, 2.645, 16.804], [6.22, 2.773, 20.691], [2.285, 3.96, 14.11], [5.218, 6.12, 16.634], [5.118, 0.779, 14.678], [7.468, 2.771, 22.28], [3.375, 8.024, 22.71], [4.806, 4.526, 21.175], [3.788, 2.787, 18.591], [5.801, 6.335, 18.476], [0.972, 2.768, 20.712], [3.691, 2.775, 20.895], [0.369, 7.123, 12.758], [0.599, 4.272, 17.247], [4.638, 7.99, 19.05], [4.805, 8.028, 21.173], [4.808, 1.026, 21.174], [0.55, 3.861, 15.171], [0.931, 8.025, 22.671], [8.614, 4.521, 22.712], [1.676, 5.984, 17.645], [10.061, 8.024, 21.196], [7.316, 4.986, 18.047], [2.092, 3.245, 17.904], [4.964, 8.209, 13.727], [0.932, 1.026, 22.671], [8.618, 1.02, 22.713], [3.003, 2.304, 14.895], [8.945, 6.273, 20.902], [3.374, 4.525, 22.709], [3.62, 5.207, 12.837], [5.669, 4.606, 14.524], [5.603, 7.96, 10.644], [8.268, 4.609, 14.594], [3.758, 9.684, 14.529], [6.974, 1.038, 14.793], [3.09, 7.944, 15.423], [0.354, 9.158, 16.625], [9.053, 0.722, 14.482], [6.277, 4.091, 16.395], [2.175, 8.462, 18.338], [6.95, 4.948, 12.184], [3.385, 8.759, 12.054], [8.921, 6.377, 14.988], [7.606, 9.455, 19.146], [2.395, 6.72, 19.229]]}, "structure_after_r2SCAN": {"cell_angstrom": [10.5, 10.5, 28.0], "elements": "Si Si Si O O Si O Si O O O O O Si O Si O Si O O O Si O O Si O O O O O Si Si Si O Si Si O Si O O O O Si O Si O O O O O Si Si O O O Si Si O O O Si O O Si O O O O O O O O Hf O O O Hf O O O O O O O O O O O Hf Hf O O O O Hf O Hf Hf Hf Hf Hf O O O O Hf O Hf O Hf Hf O O O O Hf O O Hf O Hf Hf Hf O O Hf Hf O Hf Hf O O O O Hf O O O O O O O O O O Li O Mg Mg O O O Mg O O Li Mg Mg Mg", "tags": "100000100111101010100010000011111100110000011010001111111110111101101000122212212212222111111221112121211212122211211122211221112212212111221221111111111111111", "positions_angstrom": [[6.674, 3.773, 13.448], [4.351, 6.326, 8.869], [2.448, 8.462, 8.02], [2.838, 4.144, 6.18], [7.627, 9.33, 5.322], [5.653, 1.527, 7.77], [5.12, 0.788, 9.077], [7.677, 0.293, 6.017], [6.146, 0.677, 6.45], [2.062, 7.033, 11.961], [6.637, 7.31, 11.994], [4.174, 6.396, 10.491], [6.764, 6.736, 14.589], [7.079, 5.138, 6.122], [8.404, 10.192, 11.71], [1.261, 4.443, 6.43], [2.277, 4.819, 10.326], [0.442, 7.311, 6.371], [4.461, 9.265, 10.729], [1.574, 8.473, 6.637], [0.241, 3.421, 5.629], [9.214, 2.897, 5.945], [8.856, 5.992, 12.447], [8.537, 1.519, 5.286], [8.112, 7.9, 5.952], [5.745, 7.101, 8.711], [7.882, 7.853, 7.573], [10.353, 6.924, 7.822], [-0.006, 3.51, 10.323], [0.49, 0.024, 11.204], [0.048, 7.58, 9.296], [9.545, 10.241, 10.58], [7.508, 5.973, 11.607], [0.104, 6.167, 10.141], [7.291, 6.694, 8.562], [4.309, 4.074, 6.859], [7.11, 9.234, 13.713], [3.863, 1.177, 15.613], [3.362, 9.729, 8.368], [4.557, 2.524, 7.171], [8.149, 4.062, 5.561], [8.451, 0.153, 7.435], [8.473, 1.536, 8.303], [9.549, 8.719, 9.872], [3.964, 10.386, 9.75], [7.405, 5.312, 7.714], [1.481, 8.304, 9.312], [3.285, 7.091, 7.934], [7.002, 2.208, 8.373], [9.685, 7.836, 5.518], [6.306, 7.828, 13.526], [0.192, 3.174, 11.908], [7.823, 6.303, 10.028], [6.924, 2.2, 13.378], [0.74, 4.576, 12.583], [8.66, 9.689, 13.232], [1.896, 0.611, 11.798], [9.15, 0.999, 9.653], [9.756, 8.521, 13.109], [4.376, 4.826, 8.293], [2.976, 5.773, 11.457], [9.499, 2.538, 12.692], [1.537, 2.204, 12.243], [0.823, 4.716, 9.632], [0.984, 4.418, 8.05], [2.859, 0.821, 10.496], [2.47, 10.103, 12.892], [9.368, 2.627, 7.543], [3.18, -0.136, 16.354], [7.318, 6.586, 5.388], [1.026, 5.926, 5.792], [5.529, 4.662, 5.933], [0.027, 9.163, 18.327], [3.12, 5.636, 20.768], [5.607, 0.389, 22.527], [3.12, 9.135, 20.769], [7.958, 1.532, 17.927], [5.65, 5.636, 20.57], [0.403, 5.632, 20.591], [4.093, 4.016, 18.96], [5.606, 3.887, 22.524], [2.808, 0.382, 22.588], [4.151, 0.346, 18.969], [8.047, 7.384, 22.59], [0.362, 3.882, 22.547], [5.607, 7.392, 22.52], [8.377, 2.129, 20.776], [9.32, 0.254, 18.909], [3.142, 9.291, 18.103], [4.26, 6.017, 14.704], [7.187, 2.042, 16.034], [9.471, 3.925, 18.903], [6.945, -0.054, 17.824], [5.649, 9.143, 20.566], [1.659, 5.633, 22.17], [9.517, 2.005, 16.727], [1.245, 6.934, 16.235], [8.431, 5.66, 18.37], [9.494, 0.38, 21.07], [8.935, 2.392, 14.683], [6.9, 9.134, 22.155], [1.607, -0.146, 18.483], [0.404, 9.134, 20.59], [6.876, 7.024, 18.39], [2.528, 5.162, 15.198], [1.659, 2.131, 22.17], [9.222, 5.383, 16.646], [9.492, 3.88, 21.073], [0.127, 6.432, 14.581], [6.9, 5.633, 22.157], [1.659, 9.133, 22.171], [8.376, 9.132, 20.774], [9.466, 7.417, 18.988], [4.488, 2.199, 16.751], [5.652, 2.132, 20.568], [2.006, 3.691, 14.057], [4.894, 5.525, 16.503], [4.834, 0.346, 14.644], [6.9, 2.13, 22.156], [2.807, 7.383, 22.587], [4.238, 3.885, 21.051], [3.398, 2.196, 18.46], [5.317, 5.744, 18.388], [0.404, 2.127, 20.588], [3.122, 2.134, 20.772], [0.157, 6.765, 12.704], [0.16, 3.661, 17.189], [4.163, 7.388, 18.915], [4.237, 7.387, 21.049], [4.24, 0.385, 21.05], [0.287, 3.418, 15.081], [0.363, 7.384, 22.548], [8.046, 3.88, 22.588], [1.252, 5.356, 17.504], [9.493, 7.383, 21.072], [6.831, 4.344, 18.016], [1.705, 2.626, 17.763], [4.682, 7.896, 13.616], [0.364, 0.385, 22.547], [8.05, 0.38, 22.589], [2.851, 2.082, 14.754], [8.377, 5.632, 20.778], [2.806, 3.884, 22.585], [3.496, 5.034, 12.786], [5.384, 4.194, 14.356], [5.578, 7.954, 10.608], [7.964, 4.2, 14.405], [3.462, 9.337, 14.484], [6.669, 0.67, 14.574], [2.994, 7.672, 15.57], [-0.006, 8.486, 16.481], [8.827, 0.369, 14.313], [5.931, 3.63, 16.256], [1.707, 7.799, 18.251], [6.706, 4.628, 12.016], [3.235, 8.622, 11.919], [8.606, 5.96, 14.874], [6.966, 8.921, 18.98], [1.827, 6.065, 19.156]]}, "run_times": ["melt and quench of 2 cells with the learned potential PET-MAD, 64 runs (159 atoms): 2,486 to 4,878 s each on 4 vCPUs (AMD EPYC, Intel Xeon).", "r²SCAN relaxation, 127 runs (159 atoms): 87 to 1,360 s each on 16 vCPUs (AMD EPYC, Intel Xeon).", "HSE06 single point, 4 runs (159 atoms): 569 to 758 s each on 16 vCPUs (Intel Xeon)."]}